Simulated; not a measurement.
{"formula": "Sr2Ni2AsP", "space_group": "P-6m2", "property": "relaxed structure and formation energy", "method": {"name": "r²SCAN", "program": "dft", "known_error": "On magnetic metals in our tests, it missed measured formation enthalpies by 0.08 eV per atom and volumes by 2% on average. Its competing phases and elements may have used any of our builds. Put on one zero, their energies agreed within 0.13 meV per atom in nine of ten, but about one magnetic run in fifty ended in another state."}, "notes": ["A learned potential took the relaxation's first steps, and DFT finished it. No distortion of lower symmetry was looked for, except any that an order of spins or orbitals brings, so the crystal may be unstable against one.", "The hull is built from a list of measured and predicted phases of these elements, in the same method. Most of those were relaxed by a learned potential and then loosely by DFT, which in a few left the potential's cell as it was.", "In our tests the cohesive energies of 22 transition metals missed by 0.4 eV per atom on average, and a compound carries its elements' errors in proportion.", "The states at the Fermi level are averaged over about 0.1 eV.", "A label such as Ni1 counts that element's sites, in the structure's order.", "Our list of phases has no other structure of this formula, so none was compared."], "caution": "Some of these results are doubtful; see the notes after them.", "values": {"formation_energy_eV_per_atom": -0.905, "energy_above_hull_meV_per_atom": 68, "cohesive_energy_eV_per_atom": 4.1, "band_gap_eV": 0.0, "states_at_fermi_level_per_eV_per_atom": 0.69, "unenhanced_sommerfeld_coefficient_mJ_per_K2_per_mol_of_atoms": 1.62, "density_g_per_cm3": 5.33, "volume_Å3_per_atom": 20.71, "magnetic_order": "ferromagnetic", "kind_of_order_is_decided_in_this_method": false, "net_moment_μB_per_formula_unit": 0.19, "dimensions_of_bonding": 3, "is_polar": false, "nearest_neighbours_Å": {"Ni–As": 2.3, "Ni–P": 2.3, "Sr–Ni": 3.18}, "neighbours": {"Sr": "6 Ni (3 at 3.18 and 3 at 3.27 Å), 3 P at 3.18 Å and 3 As at 3.27 Å [SrP₃As₃ octahedron, angles 75 to 104°]", "Ni1": "3 P at 2.30 Å and 6 Sr at 3.18 Å [NiP₃ trigonal plane]", "Ni2": "3 As at 2.30 Å and 6 Sr at 3.27 Å [NiAs₃ trigonal plane]", "As": "3 Ni at 2.30 Å and 6 Sr at 3.27 Å", "P": "3 Ni at 2.30 Å and 6 Sr at 3.18 Å [PNi₃Sr₆ tricapped trigonal prism]"}, "shortest_distances_of_other_pairs_Å": {"Sr–Sr": 3.98, "Ni–Ni": 3.98}, "lowest_mixture_of_other_formulas": [{"formula": "Sr3As2", "space_group": "Pnma", "share_of_atoms": 0.417, "formation_energy_eV_per_atom": -1.347, "structure_is_by_analogy": true}, {"formula": "SrNi5P3", "space_group": "Cmcm", "share_of_atoms": 0.375, "formation_energy_eV_per_atom": -0.764, "structure_is_from": "the Materials Project"}, {"formula": "SrNiP", "space_group": "Cmce", "share_of_atoms": 0.125, "formation_energy_eV_per_atom": -1.005, "structure_is_by_analogy": true}, {"formula": "Ni", "share_of_atoms": 0.083}], "energy_above_that_mixture_meV_per_atom": 68}, "structure": {"cell": {"a": 3.982, "c": 9.049}, "sites": [["Sr", "2g", 0, 0, 0.2429], ["Ni", "1c", "1/3", "2/3", 0], ["Ni", "1f", "2/3", "1/3", 0.5], ["As", "1d", "1/3", "2/3", 0.5], ["P", "1e", "2/3", "1/3", 0]], "relaxed_in": "r²SCAN", "before_relaxation": {"source": "a calculated one from the Open Quantum Materials Database", "space_group": "P-6m2", "cell": {"a": 4.018, "c": 9.049}, "sites": [["Sr", "2g", 0, 0, 0.2432], ["Ni", "1c", "1/3", "2/3", 0], ["Ni", "1f", "2/3", "1/3", 0.5], ["As", "1d", "1/3", "2/3", 0.5], ["P", "1e", "2/3", "1/3", 0]]}}, "notes_on_the_results": {"notes": ["Through its 3 As and 3 P, Sr shares faces with 2 Sr, edges with 6 Sr and 6 Ni, and corners with 12 Sr (Sr–P/As–Sr 138 to 139°) and 6 Ni. Through its 3 P, Ni1 shares edges with 6 Sr, and corners with 6 Sr and 6 Ni (Ni–P–Ni 120°). Through its 3 As, Ni2 shares edges with 6 Sr, and corners with 6 Sr and 6 Ni (Ni–As–Ni 120°).", "The formation energy is relative to fcc Sr (ferromagnetic in r²SCAN, unlike the real metal; the moments lower that metal by about 8 meV per Sr atom), ferromagnetic fcc Ni, black As (not its usual form) and black P (measured enthalpies usually start from red P or else from white P, which lies higher).", "The magnetic order is undecided, since the lowest states are too close to rank with confidence. DFT often gives a metal weak moments that the real one lacks, so this one's may not be real."]}, "run_times": {"relaxation_and_ground_state": ["The learned potential PET-OMat, first guess at the structure, which DFT may not use (6 atoms): 10 s on 4 vCPUs (AMD EPYC).", "r²SCAN single point, 11 runs: from 7 s (6 atoms, 324 k-points, light settings) to 34 s (6 atoms, 882 k-points, spin-polarised) on 4 vCPUs (AMD EPYC), summing to 3.0 min.", "r²SCAN single point, 5 runs (12 atoms, spin-polarised): from 13 s (200 k-points, light settings) to 22 s (441 k-points) on 16 vCPUs (AMD EPYC), summing to 84 s.", "r²SCAN relaxation, 2 runs (6 atoms, 500 k-points, spin-polarised, 4 steps): 13 to 15 s each on 16 vCPUs (AMD EPYC).", "r²SCAN single point with band energies (6 atoms, 882 k-points, bands at 185 k-points, spin-polarised): 18 s on 16 vCPUs (AMD EPYC).", "Together these used 47 vCPU-minutes."]}}